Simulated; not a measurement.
{"material": "Ni₂B on InGaAs₂(001)", "family": "metallic compounds on III–V and II–VI semiconductors", "design": {"semiconductor": "InGaAs2", "face": "(001)", "contact": "Ni2B"}, "name": "Ni₂B on InGaAs₂(001)", "semiconductor": "InGaAs2", "semiconductor_face": "(001)", "contact": "Ni2B", "contact_structure": "relaxed from COD 1511265", "contact_space_group": "I4/mcm", "spin": "none, so any magnetic order is left out", "terminating_element": null, "segregated_element": null, "method": "Periodic cells of alternating semiconductor and contact, each with two interfaces and its own orientation of the contact, which takes the strain. The learned potential PET-MAD chose each cell's endings and arrangement. Our DFT code then relaxed all but the semiconductor's middle in r²SCAN (PAW, 480 eV). A barrier joins r²SCAN's Fermi level to the bulk's HSE06 band edges through the electrostatic potential in that middle, with spin–orbit coupling in the valence edge. It and the interface energy are means of the cell's two interfaces. The interface energy is against the bulk semiconductor and the strained contact, whose strain energy is the learned potential's, at the chemical potentials given, which are in the middle of any range that is left free, and against the pure element for any added atoms. That with no reservoir has each cell at the potentials that favour it least, of those that the two crystals allow with the difference between the two mixed elements held as given. A relaxation has settled once its forces are under 0.12 eV/Å and the next step promises under 0.03 eV, or once they are under 0.35 eV/Å and two steps have gained under 0.03 eV.", "check_against_measurements": {"summary": "This method failed its comparison with measurements on such contacts. Against 47 published barriers of cleanly laid contacts on III–V crystals, nearly all pure metals and two on an antimony-covered face, it was 0.30 eV off (root mean square), and 0.19 eV too low on average. The difference between two contacts on one crystal was 0.22 eV off, which is worse than the 0.17 eV of predicting none, though the difference between two semiconductors under one metal did beat that. These compounds, the ordered alloys and interface energies are unchecked. So these values are this method's, and aren't known to be a real contact's.", "properties": {}}, "notes": ["with one cell, the barrier is that of the arrangement found, and another search could give a different one", "arsenic's chemical potential is against its layers as r²SCAN relaxed them, which lie much further apart than in grey arsenic", "every interface is clean and at 0 K; the search lets the outer 3 to 4 Å of each crystal mix, which for a reactive metal can take up most or all of the contact, as that may be only 11 Å thick", "the search is short and can miss the lowest arrangement, and the barriers have no image lowering or band bending", "the k-mesh is shifted to leave out the zone's centre, so states at a band's very edge aren't sampled; a negative barrier means that the Fermi level lies in the band, and its size is rough", "VASP supplied the band edges' small steps from the k-mesh to the true extrema, and the spin–orbit shift", "the two mixed elements' chemical potentials differ as the energies of formation of InAs and GaAs do, or as nearly as the contact allows", "InGaAs₂ is an ordered crystal, which stands for the alloy with equal parts"], "caution": "Some of these results are doubtful; see the notes after them.", "electron_barrier_eV": 0.08, "hole_barrier_eV": 0.44, "hse06_band_gap_eV": 0.52, "interface_energy_J_per_m2": 1.3, "interface_energy_with_no_reservoir_J_per_m2": 1.77, "values_are": "means over the cells", "cells_without_a_result": 0, "barrier_standard_error_eV": 0.14, "barrier_standard_error_is": "from the 0.14 eV by which such a contact's cells usually scatter", "chemical_potentials_against_the_elements_eV": {"In": -0.36, "Ga": -0.49, "As": -0.36, "Ni": -0.22, "B": -0.43}, "cells": [{"contact_face": "(310)", "contact_strains_percent": [5.7, -0.5], "area_angstrom2": 103.5, "formula": "As54B38Ga24In24Ni94", "electron_barrier_eV": 0.08, "hole_barrier_eV": 0.44, "interface_energy_J_per_m2": 1.3, "k_mesh": [4, 2, 1], "largest_force_eV_per_angstrom": 0.045, "relaxation_settled": true, "thickest_mixed_layer_angstrom": 1.2, "contact_atoms": 132, "contact_atoms_over_3.6_angstrom_from_the_semiconductors": 68, "structure_from_the_learned_potential": {"lattice_angstrom": [[-8.308, 0.0, 0.0], [-4.154, -12.462, 0.0], [-3.763, -4.533, 36.036]], "species": ["Ni", "Ni", "Ni", "Ni", "Ni", "Ni", "Ni", "Ni", "Ni", "Ni", "Ni", "Ni", "B", "B", "B", "B", "B", "B", "Ni", "Ni", "Ni", "Ni", "Ni", "Ni", "Ni", "Ni", "Ni", "Ni", "Ni", "Ni", "B", "As", "Ni", "Ni", "As", "Ni", "Ni", "As", "As", "As", "Ni", "As", "In", "In", "In", "In", "In", "In", "As", "As", "As", "As", "As", "As", "Ga", "Ga", "Ga", "Ga", "Ga", "Ga", "As", "As", "As", "As", "As", "As", "In", "In", "In", "In", "In", "In", "As", "As", "As", "As", "As", "As", "Ga", "Ga", "Ga", "Ga", "Ga", "Ga", "As", "As", "As", "As", "As", "As", "In", "In", "In", "In", "In", "In", "As", "As", "As", "As", "As", "As", "Ga", "Ga", "Ga", "Ga", "Ga", "Ga", "As", "As", "As", "As", "As", "As", "In", "In", "In", "In", "In", "In", "As", "As", "As", "As", "As", "As", "Ga", "Ga", "Ga", "Ga", "Ga", "Ga", "As", "Ni", "As", "As", "Ni", "As", "As", "Ni", "Ni", "As", "Ni", "Ni", "Ni", "Ni", "Ni", "Ni", "Ni", "B", "Ni", "Ni", "Ni", "Ni", "Ni", "Ni", "B", "B", "B", "B", "B", "B", "Ni", "Ni", "Ni", "Ni", "Ni", "Ni", "Ni", "Ni", "Ni", "Ni", "Ni", "Ni", "B", "B", "B", "B", "B", "B", "Ni", "Ni", "Ni", "Ni", "Ni", "Ni", "Ni", "Ni", "Ni", "Ni", "Ni", "Ni", "B", "B", "B", "B", "B", "B", "Ni", "Ni", "Ni", "Ni", "Ni", "Ni", "Ni", "Ni", "Ni", "Ni", "Ni", "Ni", "B", "B", "B", "B", "B", "B", "Ni", "Ni", "Ni", "Ni", "Ni", "Ni", "Ni", "Ni", "Ni", "Ni", "Ni", "Ni", "B", "B", "B", "B", "B", "B"], "cartesian_positions_angstrom": [[-5.5, -1.578, -15.421], [-6.666, -6.464, -15.417], [-4.149, -5.748, -15.378], [-11.107, -9.908, -15.383], [-5.324, -10.653, -15.41], [-8.077, -2.327, -15.408], [-8.774, -6.98, -14.425], [-3.082, -7.698, -14.336], [-7.469, -11.138, -14.396], [-4.385, -3.504, -14.355], [-9.962, -11.817, -14.349], [-1.896, -2.903, -14.322], [-7.114, -0.967, -14.163], [-5.758, -5.092, -14.142], [-6.471, -2.917, -14.126], [-12.052, -11.286, -14.12], [-4.469, -9.252, -14.108], [-5.124, -7.164, -14.098], [-3.397, -1.043, -13.956], [-0.851, -0.457, -13.97], [-9.116, -9.377, -13.91], [-6.486, -8.723, -13.954], [-7.841, -4.51, -13.899], [-2.129, -5.28, -13.854], [-5.513, -1.525, -12.919], [-11.238, -9.849, -12.887], [-5.333, -10.7, -12.88], [-4.253, -5.812, -12.829], [-6.694, -6.4, -12.828], [-7.955, -2.292, -12.815], [-8.851, -5.862, -12.75], [-8.655, -11.81, -12.454], [-5.866, -3.933, -12.355], [-4.827, -8.219, -12.276], [-3.297, -3.612, -12.338], [-10.102, -7.353, -12.358], [-11.467, -12.329, -12.345], [-7.893, -8.26, -12.226], [-1.24, -0.313, -11.787], [-8.067, -4.289, -11.559], [-9.263, -9.822, -11.246], [-3.051, -8.614, -10.919], [-6.096, -10.129, -10.47], [-6.393, -1.845, -10.494], [-5.716, -6.097, -10.496], [-2.181, -2.227, -10.146], [-10.071, -6.258, -10.076], [-10.878, -11.329, -10.01], [-8.361, -10.318, -8.954], [-4.354, -2.049, -8.718], [-8.322, -2.134, -8.63], [-7.898, -6.259, -8.687], [-3.955, -6.122, -8.581], [-4.387, -10.441, -8.425], [-8.235, -8.337, -7.384], [-8.218, -4.214, -7.302], [-4.073, -8.276, -7.232], [-4.126, -4.067, -7.242], [-4.262, 0.066, -7.429], [-0.173, -0.095, -7.164], [-10.286, -8.308, -5.941], [-2.013, -4.148, -5.937], [-6.198, -8.314, -5.932], [-6.19, -4.15, -5.894], [-6.3, 0.007, -5.949], [-2.26, -0.011, -5.904], [-10.385, -10.385, -4.323], [-2.077, -6.231, -4.323], [-6.231, -10.385, -4.323], [-6.231, -6.231, -4.323], [-6.231, -2.077, -4.323], [-2.077, -2.077, -4.323], [-8.308, -10.385, -2.726], [-8.308, -6.231, -2.726], [-4.154, -10.385, -2.726], [-4.154, -6.231, -2.726], [-4.154, -2.077, -2.726], [-8.308, -2.077, -2.726], [-8.308, -8.308, -1.363], [-8.308, -4.154, -1.363], [-4.154, -8.308, -1.363], [-4.154, -4.154, -1.363], [-4.154, 0.0, -1.363], [0.0, 0.0, -1.363], [-10.385, -8.308, 0.0], [-2.077, -4.154, 0.0], [-6.231, -8.308, 0.0], [-6.231, -4.154, 0.0], [-6.231, 0.0, 0.0], [-2.077, 0.0, 0.0], [-10.385, -10.385, 1.597], [-2.077, -6.231, 1.597], [-6.231, -10.385, 1.597], [-6.231, -6.231, 1.597], [-6.231, -2.077, 1.597], [-2.077, -2.077, 1.597], [-8.308, -10.385, 3.195], [-8.308, -6.231, 3.195], [-4.154, -10.385, 3.195], [-4.154, -6.231, 3.195], [-4.154, -2.077, 3.195], [-8.308, -2.077, 3.195], [-8.308, -8.308, 4.557], [-8.308, -4.154, 4.557], [-4.154, -8.308, 4.557], [-4.154, -4.154, 4.557], [-4.154, 0.0, 4.557], [0.0, 0.0, 4.557], [-10.378, -8.349, 5.885], [-2.082, -4.159, 5.939], [-6.248, -8.262, 5.961], [-6.213, -4.215, 5.929], [-6.215, -0.001, 5.948], [-2.097, 0.034, 5.932], [-6.139, -2.13, 7.471], [-10.383, -6.298, 7.462], [-2.088, -2.045, 7.503], [-10.377, -10.373, 7.539], [-6.333, -10.348, 7.538], [-6.166, -6.214, 7.651], [-8.242, -2.122, 9.014], [-4.203, -10.256, 9.025], [-8.367, -6.242, 9.12], [-4.017, -6.288, 9.206], [-4.13, -2.173, 9.203], [-8.378, -10.444, 9.261], [-4.231, -12.413, 10.13], [-8.78, -4.138, 10.429], [-8.117, -8.249, 10.592], [-3.536, -4.214, 10.628], [-4.292, -8.374, 10.775], [-4.254, -0.315, 10.806], [-5.853, -5.818, 11.73], [-8.612, -10.532, 11.671], [-1.767, -1.604, 11.856], [-11.001, -11.103, 12.063], [-6.244, -8.088, 12.143], [-6.234, -10.379, 12.24], [-2.336, -6.667, 12.276], [-4.756, -12.143, 12.369], [-7.69, -4.595, 12.391], [-6.567, -2.585, 12.502], [-1.836, -3.92, 12.485], [-4.018, -2.377, 12.572], [-11.088, -8.936, 12.891], [-5.573, -0.414, 12.896], [-4.076, -4.886, 12.922], [-7.296, -12.387, 12.983], [-8.682, -8.122, 12.958], [-7.375, -6.598, 13.058], [-9.074, -5.875, 13.92], [-7.653, -10.116, 14.025], [-7.72, -1.13, 14.033], [-2.02, -1.862, 14.072], [-4.888, -9.5, 14.022], [-6.191, -5.357, 14.152], [-3.284, -3.461, 14.201], [-8.854, -11.689, 14.284], [-9.606, -9.513, 14.276], [-4.064, -1.229, 14.307], [-10.212, -7.663, 14.313], [-2.7, -5.288, 14.323], [-3.987, -7.006, 14.353], [-11.02, -11.122, 14.412], [-5.452, -2.841, 14.523], [-7.918, -3.504, 14.515], [-6.568, -7.732, 14.558], [-5.215, -11.86, 14.65], [-1.705, -4.009, 15.505], [-5.7, -0.574, 15.495], [-4.258, -4.784, 15.514], [-11.244, -8.927, 15.517], [-7.322, -12.352, 15.585], [-8.663, -8.193, 15.577], [-4.328, -10.464, 15.767], [-5.574, -6.432, 15.752], [-7.092, -2.131, 15.779], [-11.95, -12.482, 15.795], [-4.986, -8.327, 15.743], [-6.452, -4.127, 15.817], [-8.985, -10.573, 16.033], [-10.321, -6.409, 15.992], [-3.42, -2.293, 16.036], [-6.398, -9.884, 16.048], [-7.782, -5.718, 16.031], [-0.851, -1.559, 16.075], [-5.314, -11.813, 17.088], [-6.648, -7.666, 17.048], [-8.051, -3.502, 17.042], [-11.065, -11.111, 17.054], [-4.07, -6.98, 17.061], [-5.516, -2.802, 17.074], [-2.504, -0.927, 17.31], [-8.014, -9.235, 17.31], [-9.383, -5.08, 17.282], [-1.844, -2.905, 17.338], [-7.398, -11.21, 17.35], [-8.744, -7.062, 17.334], [-7.142, -1.019, 17.554], [-4.366, -9.339, 17.554], [-5.712, -5.204, 17.509], [-4.606, -0.324, 17.605], [-10.119, -8.625, 17.604], [-3.166, -4.473, 17.585], [-3.49, -2.266, 18.566], [-9.016, -10.566, 18.565], [-10.377, -6.412, 18.551], [-0.943, -1.556, 18.616], [-6.454, -9.876, 18.62], [-7.814, -5.717, 18.59], [-4.831, -3.827, 18.8], [-10.391, -12.118, 18.826], [-3.438, -7.984, 18.838], [-4.157, -5.842, 18.844], [-5.584, -1.681, 18.87], [-11.111, -9.978, 18.865], [-9.444, -3.941, 19.091], [-6.726, -12.247, 19.114], [-8.062, -8.087, 19.108], [-6.934, -3.232, 19.116], [-4.167, -11.534, 19.132], [-5.53, -7.395, 19.125], [-5.786, -5.173, 20.055], [-7.241, -1.018, 20.081], [-4.436, -9.324, 20.105], [-3.242, -4.466, 20.104], [-4.662, -0.33, 20.122], [-10.167, -8.61, 20.145], [-7.137, -6.723, 20.374], [-8.589, -2.557, 20.364], [-5.826, -10.888, 20.392], [-6.489, -8.754, 20.405], [-7.857, -4.61, 20.38], [-1.028, -0.437, 20.416]]}, "structure_relaxed_in_r2scan": {"lattice_angstrom": [[-8.308, 0.0, 0.0], [-4.154, -12.462, 0.0], [-3.761, -4.524, 36.031]], "species": ["Ni", "Ni", "Ni", "Ni", "Ni", "Ni", "Ni", "Ni", "Ni", "Ni", "Ni", "Ni", "B", "B", "B", "B", "B", "B", "Ni", "Ni", "Ni", "Ni", "Ni", "Ni", "Ni", "Ni", "Ni", "Ni", "Ni", "Ni", "B", "As", "Ni", "Ni", "As", "Ni", "Ni", "As", "As", "As", "Ni", "As", "In", "In", "In", "In", "In", "In", "As", "As", "As", "As", "As", "As", "Ga", "Ga", "Ga", "Ga", "Ga", "Ga", "As", "As", "As", "As", "As", "As", "In", "In", "In", "In", "In", "In", "As", "As", "As", "As", "As", "As", "Ga", "Ga", "Ga", "Ga", "Ga", "Ga", "As", "As", "As", "As", "As", "As", "In", "In", "In", "In", "In", "In", "As", "As", "As", "As", "As", "As", "Ga", "Ga", "Ga", "Ga", "Ga", "Ga", "As", "As", "As", "As", "As", "As", "In", "In", "In", "In", "In", "In", "As", "As", "As", "As", "As", "As", "Ga", "Ga", "Ga", "Ga", "Ga", "Ga", "As", "Ni", "As", "As", "Ni", "As", "As", "Ni", "Ni", "As", "Ni", "Ni", "Ni", "Ni", "Ni", "Ni", "Ni", "B", "Ni", "Ni", "Ni", "Ni", "Ni", "Ni", "B", "B", "B", "B", "B", "B", "Ni", "Ni", "Ni", "Ni", "Ni", "Ni", "Ni", "Ni", "Ni", "Ni", "Ni", "Ni", "B", "B", "B", "B", "B", "B", "Ni", "Ni", "Ni", "Ni", "Ni", "Ni", "Ni", "Ni", "Ni", "Ni", "Ni", "Ni", "B", "B", "B", "B", "B", "B", "Ni", "Ni", "Ni", "Ni", "Ni", "Ni", "Ni", "Ni", "Ni", "Ni", "Ni", "Ni", "B", "B", "B", "B", "B", "B", "Ni", "Ni", "Ni", "Ni", "Ni", "Ni", "Ni", "Ni", "Ni", "Ni", "Ni", "Ni", "B", "B", "B", "B", "B", "B"], "cartesian_positions_angstrom": [[-5.511, -1.579, -15.408], [-6.677, -6.473, -15.442], [-4.152, -5.761, -15.373], [-11.117, -9.917, -15.369], [-5.335, -10.655, -15.413], [-8.091, -2.332, -15.408], [-8.792, -6.981, -14.429], [-3.069, -7.702, -14.334], [-7.487, -11.137, -14.395], [-4.392, -3.494, -14.351], [-9.957, -11.816, -14.341], [-1.913, -2.898, -14.327], [-7.116, -0.966, -14.174], [-5.762, -5.1, -14.163], [-6.477, -2.918, -14.14], [-12.051, -11.296, -14.128], [-4.442, -9.268, -14.117], [-5.13, -7.165, -14.126], [-3.4, -1.043, -13.938], [-0.862, -0.473, -13.935], [-9.13, -9.374, -13.911], [-6.48, -8.734, -13.951], [-7.84, -4.52, -13.892], [-2.125, -5.28, -13.849], [-5.524, -1.533, -12.91], [-11.238, -9.86, -12.863], [-5.335, -10.694, -12.906], [-4.263, -5.805, -12.846], [-6.693, -6.43, -12.869], [-7.962, -2.303, -12.841], [-8.829, -5.872, -12.739], [-8.647, -11.849, -12.436], [-5.893, -3.967, -12.354], [-4.799, -8.198, -12.303], [-3.312, -3.636, -12.336], [-10.097, -7.371, -12.362], [-11.463, -12.349, -12.354], [-7.898, -8.259, -12.234], [-1.241, -0.245, -11.737], [-8.112, -4.255, -11.548], [-9.206, -9.846, -11.229], [-3.052, -8.607, -10.905], [-6.118, -10.096, -10.507], [-6.371, -1.905, -10.498], [-5.737, -6.086, -10.513], [-2.146, -2.243, -10.189], [-10.078, -6.217, -10.099], [-10.893, -11.322, -10.054], [-8.371, -10.323, -8.939], [-4.317, -2.05, -8.726], [-8.307, -2.128, -8.63], [-7.899, -6.25, -8.684], [-3.966, -6.118, -8.581], [-4.402, -10.429, -8.436], [-8.247, -8.329, -7.388], [-8.216, -4.207, -7.296], [-4.081, -8.274, -7.238], [-4.125, -4.063, -7.248], [-4.241, 0.064, -7.436], [-0.152, -0.088, -7.173], [-10.294, -8.304, -5.936], [-2.014, -4.147, -5.932], [-6.204, -8.314, -5.928], [-6.186, -4.145, -5.888], [-6.282, 0.007, -5.948], [-2.246, -0.009, -5.904], [-10.385, -10.385, -4.323], [-2.077, -6.231, -4.323], [-6.231, -10.385, -4.323], [-6.231, -6.231, -4.323], [-6.231, -2.077, -4.323], [-2.077, -2.077, -4.323], [-8.308, -10.385, -2.726], [-8.308, -6.231, -2.726], [-4.154, -10.385, -2.726], [-4.154, -6.231, -2.726], [-4.154, -2.077, -2.726], [-8.308, -2.077, -2.726], [-8.308, -8.308, -1.363], [-8.308, -4.154, -1.363], [-4.154, -8.308, -1.363], [-4.154, -4.154, -1.363], [-4.154, 0.0, -1.363], [0.0, 0.0, -1.363], [-10.385, -8.308, 0.0], [-2.077, -4.154, 0.0], [-6.231, -8.308, 0.0], [-6.231, -4.154, 0.0], [-6.231, 0.0, 0.0], [-2.077, 0.0, 0.0], [-10.385, -10.385, 1.597], [-2.077, -6.231, 1.597], [-6.231, -10.385, 1.597], [-6.231, -6.231, 1.597], [-6.231, -2.077, 1.597], [-2.077, -2.077, 1.597], [-8.308, -10.385, 3.195], [-8.308, -6.231, 3.195], [-4.154, -10.385, 3.195], [-4.154, -6.231, 3.195], [-4.154, -2.077, 3.195], [-8.308, -2.077, 3.195], [-8.308, -8.308, 4.557], [-8.308, -4.154, 4.557], [-4.154, -8.308, 4.557], [-4.154, -4.154, 4.557], [-4.154, 0.0, 4.557], [0.0, 0.0, 4.557], [-10.375, -8.352, 5.875], [-2.081, -4.155, 5.931], [-6.249, -8.263, 5.951], [-6.214, -4.214, 5.924], [-6.217, 0.005, 5.937], [-2.097, 0.033, 5.924], [-6.154, -2.123, 7.468], [-10.37, -6.3, 7.456], [-2.098, -2.042, 7.512], [-10.36, -10.37, 7.548], [-6.347, -10.35, 7.538], [-6.153, -6.216, 7.655], [-8.257, -2.119, 9.017], [-4.206, -10.235, 9.006], [-8.359, -6.247, 9.117], [-3.994, -6.302, 9.205], [-4.148, -2.182, 9.206], [-8.37, -10.424, 9.275], [-4.226, -12.392, 10.112], [-8.819, -4.144, 10.44], [-8.115, -8.262, 10.598], [-3.523, -4.235, 10.648], [-4.268, -8.391, 10.807], [-4.252, -0.329, 10.807], [-5.872, -5.807, 11.735], [-8.647, -10.581, 11.698], [-1.761, -1.624, 11.85], [-11.007, -11.108, 12.05], [-6.262, -8.089, 12.135], [-6.222, -10.392, 12.25], [-2.333, -6.651, 12.288], [-4.752, -12.15, 12.349], [-7.692, -4.57, 12.398], [-6.551, -2.572, 12.491], [-1.84, -3.933, 12.548], [-4.005, -2.381, 12.587], [-11.083, -8.928, 12.885], [-5.563, -0.42, 12.891], [-4.092, -4.876, 12.928], [-7.289, -12.386, 12.985], [-8.685, -8.108, 12.961], [-7.37, -6.606, 13.071], [-9.048, -5.852, 13.925], [-7.673, -10.11, 14.01], [-7.698, -1.132, 14.025], [-2.02, -1.852, 14.072], [-4.878, -9.48, 14.037], [-6.21, -5.359, 14.163], [-3.304, -3.451, 14.227], [-8.838, -11.704, 14.29], [-9.614, -9.49, 14.286], [-4.064, -1.239, 14.327], [-10.214, -7.626, 14.326], [-2.696, -5.298, 14.326], [-4.001, -6.996, 14.386], [-11.004, -11.118, 14.401], [-5.46, -2.84, 14.52], [-7.894, -3.501, 14.542], [-6.546, -7.729, 14.555], [-5.168, -11.854, 14.639], [-1.709, -3.997, 15.492], [-5.684, -0.567, 15.49], [-4.254, -4.772, 15.512], [-11.233, -8.921, 15.504], [-7.293, -12.348, 15.571], [-8.653, -8.189, 15.577], [-4.316, -10.456, 15.77], [-5.594, -6.405, 15.774], [-7.073, -2.124, 15.792], [-11.934, -12.481, 15.802], [-4.983, -8.326, 15.773], [-6.425, -4.156, 15.836], [-8.98, -10.572, 16.02], [-10.322, -6.406, 16.001], [-3.416, -2.29, 16.039], [-6.415, -9.88, 16.043], [-7.802, -5.729, 16.046], [-0.847, -1.563, 16.074], [-5.301, -11.814, 17.078], [-6.631, -7.667, 17.052], [-8.042, -3.503, 17.04], [-11.054, -11.109, 17.047], [-4.068, -6.972, 17.065], [-5.498, -2.804, 17.072], [-2.504, -0.916, 17.313], [-8.021, -9.215, 17.312], [-9.405, -5.046, 17.288], [-1.823, -2.923, 17.334], [-7.38, -11.229, 17.341], [-8.735, -7.082, 17.34], [-7.133, -1.023, 17.551], [-4.372, -9.34, 17.546], [-5.719, -5.206, 17.527], [-4.606, -0.338, 17.596], [-10.128, -8.626, 17.606], [-3.18, -4.483, 17.587], [-3.471, -2.269, 18.564], [-8.996, -10.571, 18.545], [-10.365, -6.41, 18.553], [-0.933, -1.547, 18.605], [-6.457, -9.872, 18.61], [-7.828, -5.706, 18.591], [-4.852, -3.8, 18.814], [-10.387, -12.111, 18.819], [-3.45, -7.971, 18.833], [-4.152, -5.855, 18.846], [-5.563, -1.705, 18.863], [-11.102, -9.987, 18.851], [-9.47, -3.932, 19.095], [-6.726, -12.252, 19.113], [-8.077, -8.088, 19.11], [-6.949, -3.239, 19.116], [-4.167, -11.544, 19.128], [-5.543, -7.397, 19.137], [-5.777, -5.168, 20.066], [-7.22, -1.02, 20.076], [-4.426, -9.33, 20.098], [-3.253, -4.463, 20.112], [-4.653, -0.324, 20.115], [-10.182, -8.6, 20.14], [-7.159, -6.702, 20.36], [-8.601, -2.541, 20.355], [-5.83, -10.871, 20.377], [-6.496, -8.764, 20.394], [-7.868, -4.603, 20.374], [-1.014, -0.454, 20.4]]}}], "notes_on_the_results": {"notes": ["in cell 1 the two interfaces together are rich in the semiconductor's anions, as the search could choose among a face's endings and add atoms; a real contact with fewer to draw on could have another barrier", "at electron barriers under 0.17 eV the Fermi level is inside r²SCAN's own conduction band, whose electrons may hold the barrier up", "the search could add or remove atoms at the chemical potentials given, as if from a reservoir, and the interface energy includes what that gained; had the two crystals been their only source, with pure elements left over or the alloy's proportions shifted, the same cells would give 1.77 J/m², or less if those elements reacted in turn", "along (001) this ordered alloy is a stack of pure planes, and the search tried only three of each face's four endings, so which parent compound's layer meets the contact, and a surplus of up to a plane, may come from that limit or from only a slight preference", "the calculated gap is 0.2 to 0.4 eV narrower than the measured one"]}, "run_times": ["structure search with the learned potential PET-MAD, 2 runs (227 to 234 atoms): 1,016 to 1,215 s each on 16 vCPUs (AMD EPYC).", "r²SCAN relaxation in our DFT code (234 atoms): 257 s on 60 vCPUs (Intel Xeon).", "r²SCAN single point in our DFT code (234 atoms): 2,358 s on 60 vCPUs (Intel Xeon)."]}